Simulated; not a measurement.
{"formula": "C13H10O4", "space_group": "P-1", "property": "relaxed structure and formation energy", "method": {"name": "r²SCAN+rVV10", "program": "dft", "known_error": "On molecular and organic crystals with hydrogen in our tests, none with a Hubbard U, it put 14 formation energies 0.1 eV per atom below their measured enthalpies, and made volumes 5% too small, on average. Its competing phases and elements may have used any of our builds. Put on one zero, their energies agreed within 0.13 meV per atom in nine of ten, but about one magnetic run in fifty ended in another state."}, "notes": ["The hull is built from a list of measured and predicted phases of these elements, in the same method. Most of those were relaxed by a learned potential and then loosely by DFT, which in a few left the potential's cell as it was.", "The formation energy leaves out zero-point energy, which matters with so much hydrogen.", "The cohesive energy is relative to free atoms, and not to free molecules.", "An organic compound can lie far above the hull and still keep, since its bonds change only over high barriers.", "The groups are judged by their atoms' distances, and leave out bonds to metals.", "A label such as C1 counts that element's sites, in the structure's order.", "The formation energy is relative to graphite, H₂ molecules and O₂ molecules.", "Our list of phases has no other structure of this formula, so none was compared.", "In a crystal of molecules, the gap in r²SCAN+rVV10 was typically 35 to 45% narrower than by G₀W₀ in our tests."], "caution": "Some of these results are doubtful; see the notes after them.", "values": {"formation_energy_eV_per_atom": -0.277, "energy_above_hull_meV_per_atom": 221, "cohesive_energy_eV_per_atom": 5.28, "band_gap_eV": 2.22, "gap_is_direct": false, "least_direct_gap_eV": 2.28, "density_g_per_cm3": 1.52, "volume_Å3_per_atom": 9.34, "magnetic_order": "none", "covalent_groups_of_non_metals_per_formula_unit": {"C13H10O4": 1}, "dimensions_of_bonding": 0, "is_polar": false, "nearest_neighbours_Å": {"H–O": 1.04, "C–H": 1.08, "C–O": 1.21, "C–C": 1.37}, "neighbours": {"C1, C6, C8, C9, C12 and C13": "1 H at 1.08 to 1.09 Å and 2 C at 1.37 to 1.42 Å (C–C–C 118 to 122°)", "C2, C4 and C5": "1 O at 1.26 to 1.36 Å and 2 C at 1.38 to 1.50 Å", "C3 and C10": "3 C at 1.37 to 1.46 Å", "C7": "2 O at 1.21 and 1.38 Å and 1 C at 1.46 Å", "C11": "3 H at 1.09 Å and 1 C at 1.50 Å", "H1, H2, H4, H5, H6, H7, H8, H9 and H10": "1 C at 1.08 to 1.09 Å", "H3": "1 O at 1.04 Å, facing 1 O at 1.47 Å (O–H···O 155°)", "O1 and O4": "1 C at 1.21 to 1.26 Å", "O2": "2 C at 1.36 and 1.38 Å (124° apart)", "O3": "1 H at 1.04 Å and 1 C at 1.32 Å"}, "lowest_mixture_of_other_formulas": [{"formula": "C", "share_of_atoms": 0.463}, {"formula": "H2O", "space_group": "R-3", "share_of_atoms": 0.444, "formation_energy_eV_per_atom": -1.067, "structure_is_from": "the Materials Project"}, {"formula": "CH4", "space_group": "I-43m", "share_of_atoms": 0.093, "formation_energy_eV_per_atom": -0.258, "structure_is_from": "the Materials Project"}], "energy_above_that_mixture_meV_per_atom": 221}, "structure": {"cell": {"a": 6.589, "b": 9.049, "c": 9.726, "alpha": 83.15, "beta": 68.56, "gamma": 69.08}, "sites": [["C", "2i", -0.0665, 0.2749, 0.4987], ["C", "2i", -0.0317, 0.3748, 0.3791], ["C", "2i", 0.013, 0.5901, 0.1481], ["C", "2i", 0.0359, 0.7085, 0.0327], ["C", "2i", 0.0893, 0.0914, 0.1368], ["C", "2i", 0.131, 0.2075, 0.0282], ["C", "2i", 0.2049, 0.44, 0.7805], ["C", "2i", 0.1179, 0.1944, 0.5467], ["C", "2i", 0.1979, 0.5088, 0.192], ["C", "2i", 0.1819, 0.3979, 0.3077], ["C", "2i", 0.2745, 0.9952, 0.1973], ["C", "2i", 0.3339, 0.214, 0.4764], ["C", "2i", 0.3656, 0.3152, 0.3589], ["H", "2i", 0.2367, 0.735, 0.4457], ["H", "2i", 0.0954, 0.1159, 0.6404], ["H", "2i", 0.2204, 0.8207, 0.9084], ["H", "2i", 0.2061, 1.0077, 0.3175], ["H", "2i", 0.2929, 0.2289, -0.0086], ["H", "2i", 0.3599, 0.5314, 0.1396], ["H", "2i", 0.3232, 0.8704, 0.1714], ["H", "2i", 0.4281, 0.0302, 0.1536], ["H", "2i", 0.4709, 0.6649, 0.6939], ["H", "2i", 0.5244, 0.8501, 0.4843], ["O", "2i", 0.101, 0.934, 0.8172], ["O", "2i", 0.2137, 0.547, 0.6664], ["O", "2i", 0.2364, 0.7332, 0.9867], ["O", "2i", 0.382, 0.3817, 0.8081]], "relaxed_in": "r²SCAN+rVV10", "before_relaxation": {"source": "a measured one from the Crystallography Open Database", "space_group": "P-1", "cell": {"a": 6.758, "b": 8.799, "c": 9.89, "alpha": 83.17, "beta": 76.17, "gamma": 71.1}, "sites": [["C", "2i", 0.0253, 0.274, 0.476], ["C", "2i", 0.0393, 0.3805, 0.362], ["C", "2i", 0.0461, 0.6044, 0.136], ["C", "2i", 0.0503, 0.7233, 0.0176], ["C", "2i", 0.0966, 0.078, 0.1547], ["C", "2i", 0.1198, 0.1931, 0.042], ["C", "2i", 0.1522, 0.4334, 0.7981], ["C", "2i", 0.206, 0.1992, 0.529], ["C", "2i", 0.227, 0.5287, 0.1843], ["C", "2i", 0.2294, 0.4148, 0.2998], ["C", "2i", 0.2886, 0.9814, 0.2116], ["C", "2i", 0.3982, 0.2306, 0.4686], ["C", "2i", 0.4105, 0.3367, 0.3558], ["H", "2i", 0.1059, 0.7472, 0.4831], ["H", "2i", 0.1994, 0.1256, 0.6073], ["H", "2i", 0.2326, 0.8159, 0.9049], ["H", "2i", 0.2435, 0.9554, 0.311], ["H", "2i", 0.2542, 0.2119, 0.0081], ["H", "2i", 0.3556, 0.5522, 0.14], ["H", "2i", 0.3592, 0.8816, 0.1617], ["H", "2i", 0.3888, 0.0438, 0.1993], ["H", "2i", 0.4577, 0.6428, 0.6846], ["H", "2i", 0.4783, 0.8219, 0.4941], ["O", "2i", 0.0808, 0.9456, 0.7947], ["O", "2i", 0.1433, 0.5453, 0.6878], ["O", "2i", 0.24, 0.7457, 0.9704], ["O", "2i", 0.3248, 0.3777, 0.8286]]}}, "measured": ["Measured at 193 K: a = 6.758 Å, b = 8.799 Å, c = 9.890 Å, α = 83.17°, β = 76.17° and γ = 71.10° (Acta Crystallographica E, 2005; COD 2206483). The relaxed volume is 6.6% smaller. In the measured cell, the relaxed fractional coordinates put the farthest atom 0.85 Å from its measured place."], "notes_on_the_results": {"notes": ["DFT reaches this structure both by itself and after a learned potential has taken the relaxation's first steps. No distortion of lower symmetry was looked for, except any that an order of spins or orbitals brings, so the crystal may be unstable against one.", "The crystal's relaxation moved far from the starting structure.", "Its volume ends 7% smaller than in the measured structure from which it began. The calculation leaves out thermal and zero-point expansion.", "The strongest bonds, judged by their lengths, form separate C₁₃H₁₀O₄ groups, and the shortest contact between those is H–O at 2.24 Å. Between atoms other than H it is C–O at 3.26 Å.", "No moments survive from a start with parallel spins.", "The band gap is indirect, from the zone-boundary point k = (0, 0, 0.5) to the zone-boundary point k = (0, 0.5, 0). The least direct gap lies at the zone-boundary point k = (0, 0, 0.5). Here k is in the reciprocal axes of the conventional cell."]}, "run_times": {"relaxation_and_ground_state": ["The learned potential PET-MAD, first guess at the structure, which DFT may not use (54 atoms): 36 s on 4 vCPUs (AMD EPYC).", "r²SCAN+rVV10 single point, 2 runs (54 atoms, 18 k-points, spin-polarised): 10 to 12 s each on 16 vCPUs (AMD EPYC).", "r²SCAN+rVV10 relaxation, 5 runs (54 atoms): from 8 s (24 k-points, 2 steps) to 46 s (18 k-points, 17 steps) on 16 vCPUs (AMD EPYC), summing to 1.9 min.", "r²SCAN+rVV10 single point with band energies, 3 runs (54 atoms, 24 k-points): from 6 s (bands at 15 k-points) to 22 s (bands at 92 k-points) on 16 vCPUs (AMD EPYC), summing to 39 s.", "Together these used 49 vCPU-minutes."]}}